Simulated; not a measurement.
{"formula": "Mn(IO3)2", "space_group": "P2_1", "property": "relaxed structure and formation energy", "method": {"name": "r²SCAN", "program": "our DFT code", "known_error": "On oxides and halides in our tests, it missed measured formation enthalpies by 0.07 eV per atom and volumes by 1% on average. Its competing phases and elements may have used any of our builds. Put on one zero, their energies agreed within 0.13 meV per atom in nine of ten, but about one magnetic run in fifty ended in another state."}, "notes": ["A learned potential took the relaxation's first steps, and DFT finished it. No distortion of lower symmetry was looked for, except any that an order of spins or orbitals brings, so the crystal may be unstable against one.", "The values with spin–orbit coupling rest on a further run, with no atom moved and the spins started along c. All the others leave it out. In our tests on six compounds, our DFT code and VASP differed by 0.01 eV per atom on average in the coupling's effect on the formation energy.", "The hull is built from a list of measured and predicted phases of these elements, in the same method. Most of those were relaxed by a learned potential and then loosely by DFT, which in a few left the potential's cell as it was.", "In our tests the cohesive energies of 22 transition metals missed by 0.4 eV per atom on average, and a compound carries its elements' errors in proportion.", "A label such as I1 counts that element's sites, in the structure's order.", "r²SCAN can choose the wrong magnetic order, or give one to a crystal that really has none."], "caution": "Some of these results are doubtful; see the notes after them.", "values": {"formation_energy_eV_per_atom": -0.732, "energy_above_hull_meV_per_atom": 75, "cohesive_energy_eV_per_atom": 3.26, "band_gap_eV": 2.03, "gap_is_direct": false, "least_direct_gap_eV": 2.07, "density_g_per_cm3": 4.84, "volume_Å3_per_atom": 15.43, "magnetic_order": "antiferromagnetic", "kind_of_order_is_decided_in_this_method": true, "net_moment_μB_per_formula_unit": 0.0, "formation_energy_with_spin_orbit_eV_per_atom": -0.718, "band_gap_with_spin_orbit_eV": 2.0, "dimensions_of_bonding": 3, "is_polar": true, "nearest_neighbours_Å": {"I–O": 1.82, "Mn–O": 2.12}, "neighbours": {"Mn": "6 O at 2.12 to 2.17 Å [MnO₆ octahedron, angles 81 to 98°]", "I1 and I2": "3 O at 1.82 to 1.83 Å [IO₃ trigonal pyramid]", "O1, O2, O3, O4, O5 and O6": "1 I at 1.82 to 1.83 Å and 1 Mn at 2.12 to 2.17 Å (I–O–Mn 114 to 151°)"}, "lowest_mixture_of_other_formulas": [{"formula": "I2O5", "space_group": "P2_1/c", "share_of_atoms": 0.622, "formation_energy_eV_per_atom": -0.221, "structure_is_from": "the Materials Project"}, {"formula": "MnO2", "space_group": "P4_2/mnm", "share_of_atoms": 0.333, "formation_energy_eV_per_atom": -2.008, "structure_is_from": "the Materials Project"}, {"formula": "I2", "share_of_atoms": 0.044}], "energy_above_that_mixture_meV_per_atom": 75}, "measured": ["The measured Weiss temperature is −10.2 K, by magnetic susceptibility, on a powder (Oyeka et al., arXiv:2108.04290, 2021).", "Measured on Mn(IO3)2 (hexagonal): density 4.934 g/cm³ (single crystal, from lattice constants, X-ray diffraction).", "Measured on Mn(IO3)2 (hexagonal): density 4.9 g/cm³ (298 K).", "Measured on Mn(IO3)2 (phase not stated): formation enthalpy -160 kcal/mol (298 K)."], "structure": {"cell": {"a": 5.62, "b": 5.108, "c": 9.676, "beta": 90.3}, "sites": [["Mn", "2a", 0.233, 0, 0.2445], ["I", "2a", 0.2622, 0.5695, 0.5671], ["I", "2a", 0.268, 0.0857, 0.8992], ["O", "2a", 0.0102, 0.2337, 0.3787], ["O", "2a", 0.0937, 0.2836, 0.7787], ["O", "2a", 0.1542, 0.2139, 0.0616], ["O", "2a", 0.3356, 0.7772, 0.4204], ["O", "2a", 0.4535, 0.7681, 0.1072], ["O", "2a", 0.4635, 0.7237, 0.6914]], "relaxed_in": "r²SCAN", "before_relaxation": {"source": "a calculated one from the Materials Project", "space_group": "P2_1", "cell": {"a": 5.609, "b": 5.031, "c": 9.668, "beta": 90.26}, "sites": [["Mn", "2a", 0.2337, 0, 0.2444], ["I", "2a", 0.2618, 0.5653, 0.5672], ["I", "2a", 0.267, 0.0808, 0.8996], ["O", "2a", 0.0104, 0.2347, 0.3799], ["O", "2a", 0.0945, 0.2821, 0.7785], ["O", "2a", 0.1524, 0.215, 0.0609], ["O", "2a", 0.3366, 0.7751, 0.4205], ["O", "2a", 0.4544, 0.7664, 0.1065], ["O", "2a", 0.4615, 0.7253, 0.6914]]}}, "notes_on_the_results": {"notes": ["Through its 6 O, Mn shares corners with 6 I. Through its 3 O, each I shares corners with 3 Mn.", "The formation energy is relative to antiferromagnetic δ-Mn (lower in r²SCAN than its usual form), solid I₂ and O₂ molecules.", "Learned potentials relaxed some other structures of this formula and put them higher, and DFT didn't calculate them, so one may still be lower. The nearest is in space group P2_12_12_1, and is estimated to lie about 25 meV per atom higher.", "The relaxed crystal is itself among the listed phases, one from the Materials Project, and the Materials Project or the COD lists a sample in its space group.", "The band gap is indirect, from a point near k = (0.25, 0.33, −0.33) to a point near k = (0.37, 0, −0.01). The least direct gap lies at a point near k = (0.37, 0.05, −0.01). Here k is in the reciprocal axes of the conventional cell.", "Without a U, the gap in r²SCAN of a compound with moments on an open d shell can be several times too narrow."]}, "run_times": {"relaxation_and_ground_state": ["The learned potential PET-OMat, first guess at the structure, which DFT may not use (18 atoms): 12 s on 4 vCPUs (AMD EPYC).", "Our DFT code, r²SCAN single point, 5 runs (18 atoms, spin-polarised): from 24 s (32 k-points, light settings) to 37 s (36 k-points) on 4 vCPUs (AMD EPYC), summing to 2.3 min.", "Our DFT code, r²SCAN single point, 11 runs (spin-polarised): from 11 s (36 atoms, 16 k-points, light settings) to 36 s (18 atoms, 144 k-points) on 16 vCPUs (AMD EPYC), summing to 3.0 min.", "Our DFT code, r²SCAN relaxation (18 atoms, 36 k-points, spin-polarised, 7 steps): 24 s on 16 vCPUs (AMD EPYC).", "Our DFT code, r²SCAN single point with band energies, 4 runs (18 atoms, spin-polarised): from 15 s (24 k-points, bands at 21 k-points) to 79 s (144 k-points, bands at 141 k-points) on 16 vCPUs (AMD EPYC), summing to 2.8 min.", "Our DFT code, r²SCAN+SOC single point with band energies (18 atoms, 24 k-points, bands at 21 k-points): 2.3 min on 16 vCPUs (AMD EPYC).", "Together these used 2.4 vCPU-hours."]}}